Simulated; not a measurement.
{"formula": "IrPd3Pt4", "space_group": "I4/mmm", "property": "plasma frequency and Fermi velocity", "method": {"name": "r²SCAN", "program": "The DFT code and BoltzTraP2 26.3.1", "known_error": "In our tests on 28 metals, its plasma frequencies missed the measured ones by 13% in the median and were mostly too high, most of all in the magnets Fe and FeSn, at 1.7 and 2.6 times the measured."}, "notes": ["BoltzTraP2 interpolated the bands from 2669 irreducible k-points. The sums over the Fermi surface are at 300 K, without spin–orbit coupling. The plasma frequency is Drude's, unscreened. All electrons are taken to have one mean free path λ, which isn't calculated. Correlations that make electrons heavier are left out."], "values": {"plasma_frequency_eV": 5.61, "rms_fermi_velocity_1e5_m_per_s": 3.44, "resistivity_times_mean_free_path_1e-16_ohm_m2": 6.43, "lowest_plasma_frequency_eV": 5.16, "highest_plasma_frequency_eV": 5.81, "resistivity_times_mean_free_path_along_best_axis_1e-16_ohm_m2": 6.11, "resistivity_times_mean_free_path_along_worst_axis_1e-16_ohm_m2": 7.18}, "structure": {"cell": {"a": 3.897, "c": 15.765}, "sites": [["Ir", "2a", 0, 0, 0], ["Pd", "2b", 0, 0, 0.5], ["Pd", "4e", 0, 0, 0.2483], ["Pt", "8g", 0, 0.5, 0.1228]], "relaxed_in": "r²SCAN", "starting_structure": "a calculated one from the Alexandria database"}, "ground_state": {"method": "r²SCAN", "program": "dft", "energy_above_hull_meV_per_atom": 46, "magnetic_order": "none"}, "notes_on_the_results": {"notes": ["The plasma frequency is 5.81 eV in the ab plane and 5.16 along c, with a root mean square of 5.61. On their own k-mesh, these sums have 1.52 states per eV and atom at the Fermi level.", "The resistivity times λ is 6.11 × 10⁻¹⁶ Ω m² in the ab plane and 7.18 along c, with a harmonic mean of 6.43."]}, "run_times": {"this_property": ["r²SCAN single point with band energies, 2 runs (8 atoms, 400 k-points): 17 s (bands at 65 k-points) and 26 s (bands at 161 k-points) on 4 vCPUs (AMD EPYC).", "r²SCAN single point with band energies, 10 runs (8 atoms, 400 k-points): from 8 s (bands at 533 k-points) to 18 s (bands at 890 k-points) on 16 vCPUs (AMD EPYC), summing to 2.4 min.", "BoltzTraP2, band interpolation and Boltzmann transport, 5 runs (8 atoms, 13 bands): from 8 s (65 irreducible k-points) to 73 s (2,669 irreducible k-points) on 4 vCPUs (AMD EPYC), summing to 2.1 min.", "Together these used 49 vCPU-minutes."]}}